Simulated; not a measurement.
{"formula": "K6Mn3Br14", "space_group": "P3", "property": "refractive index and optical absorption", "method": {"name": "r²SCAN+U+rVV10 by independent particles, moved to HSE06's gap, without excitons, local fields, phonons or spin–orbit coupling", "program": "dft", "known_error": "Our tests don't cover a spectrum that fails its checks."}, "notes": ["HSE06 can hold up moments and open a false gap in a compound that is really a metal, as many with one d electron or a mixed valence are.", "The remaining notes are on the crystal's structure and ground state.", "In our tests on five chlorides and bromides, the gap in r²SCAN with a U was up to 1.5 eV too narrow.", "r²SCAN+U+rVV10 can choose the wrong magnetic order, or give one to a crystal that really has none."], "caution": "Some of these results are doubtful; see the notes after them.", "structure": {"cell": {"a": 11.341, "c": 6.83}, "sites": [["K", "3d", 0.045, 0.4801, 0], ["K", "3d", 0.284, 0.1967, 0.506], ["Mn", "1a", 0, 0, 0.0814], ["Mn", "1b", "1/3", "2/3", 0.5835], ["Mn", "1c", "2/3", "1/3", 0.7248], ["Br", "1a", 0, 0, 0.7178], ["Br", "1b", "1/3", "2/3", 0.2182], ["Br", "3d", 0.0707, 0.2325, 0.2155], ["Br", "3d", 0.1876, 0.7567, 0.7172], ["Br", "3d", 0.4595, 0.253, 0.9365], ["Br", "3d", 0.5335, 0.1266, 0.5168]], "relaxed_in": "r²SCAN+U+rVV10 (U = 1.7 eV on Mn)", "starting_structure": "a calculated one from the Alexandria database"}, "values": {"refractive_index_at_589_nm": null, "onset_of_direct_absorption_at_1_per_μm_eV": null}, "ground_state": {"method": "r²SCAN+U+rVV10", "program": "dft", "energy_above_hull_meV_per_atom": 53, "magnetic_order": "ferromagnetic", "kind_of_order_is_decided_in_this_method": false}, "notes_on_the_results": {"notes": ["The unshifted direct gap is under 0.15 eV. The dipoles grow as one over that gap, and a shift doesn't shrink them, so the absorption near the edge can be far too high. So none of the figures in these notes is given as a value.", "Optical spectrum by independent particles, in the DFT code with r²SCAN+U+rVV10, without excitons, local fields, phonons or spin–orbit coupling. Every transition is moved up by 0.59 eV, which makes the least direct gap 0.70 eV, as in HSE06. The band gap in HSE06 is 0.67 eV, and without phonons nothing is absorbed between the two.", "The transition across r²SCAN+U+rVV10's least direct gap, at Γ, is forbidden or nearly so: its Kane energy 2|p|²/m is under 0.01 eV. The first one at that point whose mean Kane energy is 1 eV or more lies 2.85 eV higher.", "Averaged over polarisations, absorption reaches 1 per μm (10⁴ cm⁻¹) at 0.73 eV, which is 0.06 eV above the band gap of 0.67 eV, and 10 per μm at 2.03 eV. At 589 nm (2.10 eV) it is 12 per μm.", "Up to 8 eV, the mean ε₂, smoothed by 0.1 eV, has peaks of 2.6 at 1.0 eV, 1.4 at 2.0 eV, 2.9 at 3.8 eV and 2.7 at 6.5 eV.", "With the ions held, the mean permittivity is 4.33 in the static limit, for a long-wave index of 2.08 and a birefringence of 0.059. At 589 nm the mean refractive index is 1.61 (1.56 across c and 1.72 along c), with a birefringence of 0.159. That photon's energy lies above the direct gap, so the index there is the real part of a complex one, and can change fast with the wavelength. The mean index doesn't rise from 656 nm to 486, where it is 1.74 and 1.71, so it has no Abbe number.", "Sunlight (AM1.5G) offers 61.1 mA/cm² above the band gap of 0.67 eV, of which a film 500 nm thick on a mirror, with no reflection at its front, absorbs 54.5. With only the radiative loss of a perfect absorber with that gap, the film's efficiency would be 19.7%.", "The shift exceeds the gap that it corrects, so the strength of the absorption near the edge is uncertain. In a magnet one shift for all transitions is crude, and those within an ion's own shell, which colour many such crystals, are missing.", "The remaining notes are on the crystal's structure and ground state.", "The magnetic order is undecided, since the lowest states are too close to rank with confidence.", "The Mn ions lie on a symmetry axis and, by a rough count from the net moment, may have their d level partly filled, and no run started from a Jahn–Teller distortion that alternates from ion to ion. So r²SCAN+U+rVV10 could have missed a gap that needs such a distortion, or an order of the orbitals or charges."]}, "run_times": {"this_property": ["HSE06 single point with band energies, 2 runs (23 atoms, 9 k-points, spin-polarised): 80 s (bands at 3 k-points) and 2.5 min (bands at 4 k-points) on 16 vCPUs.", "HSE06 single point with band energies (23 atoms, 9 k-points, bands at 4 k-points, spin-polarised): 80 s on 32 vCPUs (Intel Xeon).", "PBEsol+U single point, 6 runs (23 atoms, 9 k-points, spin-polarised): 22 to 68 s each on 4 vCPUs (Intel Xeon), summing to 5.3 min.", "PBEsol+U search for the lowest filling of the orbitals (23 atoms, 9 k-points, spin-polarised, light settings): 1.7 min on 4 vCPUs (Intel Xeon).", "r²SCAN+U+rVV10 single point with independent-particle optics (23 atoms, 162 k-points, 251 bands, k·p interpolation between the k-points, spin-polarised): 3.2 min on 16 vCPUs (AMD EPYC).", "r²SCAN+U+rVV10 single point with independent-particle optics (23 atoms, 162 k-points, 1 k-point for the optics, 46 empty bands, spin-polarised): 6.7 min on 16 vCPUs (Intel Xeon).", "Together these used 4.9 vCPU-hours."]}}